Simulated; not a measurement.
{"formula": "MnAuSb", "space_group": "F-43m", "property": "plasma frequency and Fermi velocity", "method": {"name": "r²SCAN", "program": "The DFT code and BoltzTraP2 26.3.1", "known_error": "In our tests on 28 metals, its plasma frequencies missed the measured ones by 13% in the median and were mostly too high, most of all in the magnets Fe and FeSn, at 1.7 and 2.6 times the measured."}, "notes": ["BoltzTraP2 interpolated the bands from 528 irreducible k-points. The sums over the Fermi surface are at 300 K, without spin–orbit coupling. The plasma frequency is Drude's, unscreened. All electrons are taken to have one mean free path λ, which isn't calculated. Correlations that make electrons heavier are left out.", "These are the figures of the magnetic order that is given, and can change much with that order.", "The remaining notes are on the crystal's structure and ground state.", "r²SCAN can give a metal moments that are too large, or that the real one lacks, and can choose the wrong order.", "r²SCAN's large moments on Mn made several metals' volumes over 5% too large in our tests."], "caution": "Some of these results are doubtful; see the notes after them.", "values": {"plasma_frequency_eV": 0.96, "rms_fermi_velocity_1e5_m_per_s": 3.58, "resistivity_times_mean_free_path_1e-16_ohm_m2": 201}, "structure": {"cell": {"a": 6.415}, "sites": [["Mn", "4a", 0, 0, 0], ["Au", "4c", 0.25, 0.25, 0.25], ["Sb", "4b", 0.5, 0.5, 0.5]], "relaxed_in": "r²SCAN", "starting_structure": "a measured one from the Crystallography Open Database"}, "ground_state": {"method": "r²SCAN", "program": "dft", "energy_above_hull_meV_per_atom": 35, "magnetic_order": "antiferromagnetic"}, "notes_on_the_results": {"notes": ["In this method it has few carriers, whose number rests on a slight overlap of the bands, so these figures are only rough.", "The remaining notes are on the crystal's structure and ground state.", "In its magnetic order, a distortion strains the crystal by up to 0.9%, which is averaged out in the structure that is given."]}, "run_times": {"this_property": ["r²SCAN single point with band energies, 7 runs (12 atoms, 864 k-points, spin-polarised): from 35 s (bands at 38 k-points) to 2.2 min (bands at 528 k-points) on 16 vCPUs (AMD EPYC), summing to 9.8 min.", "BoltzTraP2, band interpolation and Boltzmann transport, 4 runs (12 atoms, 12 bands): from 4 s (38 irreducible k-points) to 8 s (528 irreducible k-points) on 4 vCPUs (AMD EPYC), summing to 23 s.", "Together these used 2.6 vCPU-hours."]}}